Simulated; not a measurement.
{"material": "A free film of antipolar orthorhombic (Pbca) Hf0.5Zr0.5O2 with (001) faces, 6 layers of cations thick, at its crystal's own lattice, with 5 × (H2O taken up) on each face of the cell", "series": ["A free film of antipolar orthorhombic (Pbca) Hf0.5Zr0.5O2 with (001) faces, 6 layers of cations thick, at its crystal's own lattice, with both faces ended alike. What changes is the ending.", "A free film of a compound in the phase antipolar orthorhombic (Pbca) with (001) faces, 6 layers of cations thick, at its crystal's own lattice, with 5 × (H2O taken up) on each face of the cell. What changes is the compound.", "A free film of antipolar orthorhombic (Pbca) Hf0.5Zr0.5O2 with (001) faces, 6 layers of cations thick, at its crystal's own lattice, with n × (H2O taken up) on each face of the cell. What changes is the number n."], "method": "Plane-wave PAW DFT in VASP 6.6.1, with static nuclei and a 600 eV cutoff, on a neutral periodic film of Zr12Hf12O58H20 with 14 Å of vacuum and a dipole correction. It was cut from the crystal's r²SCAN+rVV10 structure (indexed on a cell of 10.024, 5.238 and 5.063 Å at 90.0°, 90.0° and 90.0°), with a face of 5.238 × 10.024 Å at 90.0°. Hf and Zr fill alternate planes, which cross the film. Energies are on a 2×1 k-mesh that is shifted off Γ. Levels are on a 2×2 one with Γ, which can miss a band's edge, and so are HSE06's energies, as differences from r²SCAN+rVV10's. One-shot HSE06 is HSE06's energy and levels on r²SCAN+rVV10's orbitals, without self-consistency. There is no vibrational energy, substrate or electrode. The learned potential PET-MAD, with an electrostatic term of ours, relaxed 3186 arrangements of a face on 5 cuts of the crystal, with the inside held, and then 128 whole films. It also relaxed 14 starts made from the forms that like films take at another thickness or strain, in a smaller cell or in a like compound, or from its own with Hf and Zr exchanged. With steps from PET-MAD, r²SCAN+rVV10 relaxed 4 structures, and this is the lowest that keeps the phase. The others ended +0.00, +0.01 and +0.05 eV from it. No larger cell was searched, and no other phase unless this film or a like one fell into it. Every atom was free, with no symmetry. The other functionals' values are single points on that structure and on its crystal's. By our own marks, a film keeps its phase if at most a twentieth of its middle layers' bonds break, as few are new, and as vectors they lie within 0.35 Å of the crystal's on average. A bond that moves by over 1.2 Å counts as broken.", "known_errors": ["r²SCAN+rVV10's adsorption energies of water, with no vibrations, against 10 heats measured on oxides' powders: 39% off on average (our mark is 25%), and 10 are too large in size; the changes between them are 59% off (mark 50%), and 26 of 33 go the right way. This missed our marks.", "r²SCAN+rVV10's adsorption energies of water and ammonia, with no vibrations, against 6 from thermal desorption off single faces of TiO2 and MgO: 24% off on average (our mark is 25%), and 5 are too large in size; the changes between them are 40% off (mark 50%), and 6 of 6 go the right way. This met our marks.", "r²SCAN+rVV10's surface energies with water, against 7 measured on powders: 62% off on average (our mark is 25%), and 0 are too large in size; the changes between them are 92% off (mark 50%), and 13 of 17 go the right way. This missed our marks.", "The crystals' ionisation energies in HSE06, one-shot or self-consistent, against 9 from photoemission on oxides and GaN: 7% off on average (our mark is 10%), and 3 are too large in size; the changes between them are 71% off (mark 50%), and 24 of 27 go the right way. This missed our marks.", "A search with twice the effort, from another seed, found a lower form, by over 0.02 J/m², in 3 of 34 films with an ending or moved ions that keep their phase. The largest gain was 0.09 J/m², or 8% of their mean surface energy.", "The records give the forms so found, but a film with no such start may have missed as much.", "With hydrogen on the faces, the levels depend on which of several nearly tied arrangements is lowest. In 33 of our first 94 watered films with several forms, those within 0.1 eV of each other differed by over 0.5 eV in the vacuum's step, and by up to 1.9 eV, or 30% of an ionisation energy.", "In PBEsol, Quantum ESPRESSO's energies for each area differ from VASP's by 1.1% on average, in 82 of our bare films.", "On average over the 306 of our bare Hf0.5Zr0.5O2 films that had both, one-shot HSE06 differs from self-consistent HSE06 by 0.2% in the energy for each area, +0.05 eV (+0.6%) in the ionisation energy and +0.13 eV (+2.4%) in the gap."], "doubts": ["Some of these results are doubtful; see the notes after them."], "thickness_at_the_crystal's_density_nm": 1.52, "r²SCAN+rVV10_phase": "Of the 84 bonds that its middle has as cut, it has broken 0, and it has made 0 new. As vectors they lie 0.01 Å from the crystal's. The coordination there is 6.9. So it keeps its phase.", "energies": {"about": "The film's energy over that of its crystal and the gases, for the area of its two faces, so it's their mean. The cell takes up 10 H2O, as free molecules at 0 K.", "surface_energy_J_per_m2": {"r²SCAN+rVV10": -0.379, "r²SCAN": -0.397, "PBEsol": -0.486, "LDA": -0.903, "one-shot HSE06": -0.254}, "the_compound's_usual_phase": "monoclinic (P2₁/c)", "the_film's_energy_over_that_phase's_crystal_and_the_gases_meV_per_cation": {"r²SCAN+rVV10": -81.5, "r²SCAN": -67.2, "PBEsol": -91.5, "LDA": -219.4, "one-shot HSE06": -14.4}, "its_own_crystal's_part_of_that_meV_per_cation": {"r²SCAN+rVV10": 22.0, "r²SCAN": 41.3, "PBEsol": 41.1, "LDA": 27.2, "one-shot HSE06": 55.1}, "coverage": "9.52 × (H2O taken up) per nm²", "energy_of_the_change_from_the_bare_film_eV": {"for": "each (H2O taken up)", "r²SCAN+rVV10": -1.614, "r²SCAN": -1.446, "PBEsol": -1.408, "LDA": -1.842, "one-shot HSE06": -1.252, "methods_agree_on_the_sign": "yes"}}, "r²SCAN+rVV10_stress": {"about": "The film's stress beyond its crystal's, as the mean of its two faces. It's positive where a face would shrink, and x is along the cell's first axis.", "surface_stress_N_per_m": {"xx": -1.92, "yy": -0.81, "xy": 0.0}}, "levels_eV": {"the_top's_vacuum_over_the_bottom's": {"r²SCAN+rVV10": -0.01, "r²SCAN": -0.01, "PBEsol": -0.01, "LDA": -0.01}, "about_the_edges": "Against the vacuum beside each face. The film's own edges are its last filled and first empty levels, wherever in the film they lie. The crystal's edges are those of the bulk, placed by the mean potential at the middle layers' cations, so they leave out surface states and confinement.", "the_film's_own_edges": {"r²SCAN+rVV10": {"top": {"ionisation_energy": 6.55, "electron_affinity": 1.99}, "bottom": {"ionisation_energy": 6.56, "electron_affinity": 2.0}, "gap": 4.56}, "one-shot HSE06": {"top": {"ionisation_energy": 7.32, "electron_affinity": 1.51}, "bottom": {"ionisation_energy": 7.33, "electron_affinity": 1.52}, "gap": 5.81}}, "the_crystal's_edges": {"r²SCAN+rVV10": {"top": {"ionisation_energy": 6.55, "electron_affinity": 2.0}, "bottom": {"ionisation_energy": 6.56, "electron_affinity": 2.01}, "gap": 4.55}, "one-shot HSE06": {"top": {"ionisation_energy": 7.31, "electron_affinity": 1.53}, "bottom": {"ionisation_energy": 7.32, "electron_affinity": 1.53}, "gap": 5.78}}, "change_in_the_crystal's_ionisation_energy_from_the_bare_film_as_the_faces'_mean": {"r²SCAN+rVV10": -1.21, "one-shot HSE06": -1.22, "methods_agree_on_the_sign": "yes"}}, "r²SCAN+rVV10_structure": {"about": "Coordinations are Hoppe's effective ones, with their weighted bond lengths. An anion's charge is Bader's, with its hydrogens'. A face's anions are those down to 1.2 Å under its outer layer of cations.", "space_group_within_0.05_A": "P2_1", "its_cut_leaves_two_like_faces": true, "the_crystal": {"coordination": 6.9, "bond_A": 2.141, "bader_charge_e": 2.67, "anions": ["8 O on 3 cations at 2.11 Å, -1.33 e", "8 O on 4 cations at 2.18 Å, -1.34 e"]}, "layers_of_cations_from_the_top": {"coordination": [6.9, 6.8, 6.9, 6.9, 6.8, 6.9], "bond_A": [2.138, 2.141, 2.141, 2.141, 2.141, 2.138], "bader_charge_e": [2.69, 2.67, 2.67, 2.67, 2.67, 2.69]}, "spacings_between_them_A": [2.548, 2.529, 2.532, 2.529, 2.548], "their_changes_from_the_crystal's_percent": [0.6, -0.1, 0.0, -0.1, 0.6], "each_face's_anions_and_any_foreign_ones_inside": {"top": ["2 O on 3 cations at 2.10 Å, -1.32 e", "2 OH on 1 cation at 2.11 Å, -0.69 e", "6 OH on 2 cations at 2.15 Å, -0.68 e", "1 OH2 on 0 cations, -0.01 e"], "bottom": ["2 O on 3 cations at 2.10 Å, -1.32 e", "2 OH on 1 cation at 2.11 Å, -0.69 e", "6 OH on 2 cations at 2.15 Å, -0.68 e", "1 OH2 on 0 cations, -0.01 e"]}, "cell_A": [[5.238, 0.0, 0.0], [0.0, 10.024, 0.0], [0.0, 0.0, 35.2]], "fractional_positions": {"H": "0.3929 0.0288 0.8013; 0.3388 0.1326 0.7694; 0.0635 0.2769 0.7483; 0.2478 0.9841 0.7425; 0.7366 0.5106 0.7414; 0.6033 0.2485 0.7404; 0.8657 0.1064 0.7262; 0.3622 0.3904 0.7250; 0.9988 0.6509 0.7084; 0.4954 0.8511 0.7070; 0.0066 0.3510 0.2928; 0.5034 0.1508 0.2915; 0.1399 0.8903 0.2749; 0.6365 0.6063 0.2737; 0.8990 0.7483 0.2594; 0.7654 0.0105 0.2585; 0.2540 0.4838 0.2574; 0.4382 0.7766 0.2516; 0.1627 0.6320 0.2304; 0.1072 0.5276 0.1987", "O": "0.2582 0.0618 0.7853; 0.9115 0.2822 0.7330; 0.4271 0.2263 0.7328; 0.7622 0.5392 0.7156; 0.2764 0.4721 0.7155; 0.7723 0.0306 0.7151; 0.2644 0.9674 0.7148; 0.1206 0.7081 0.6944; 0.6169 0.7932 0.6932; 0.6327 0.2900 0.6616; 0.1352 0.2116 0.6608; 0.7602 0.5271 0.6452; 0.2593 0.9786 0.6444; 0.2369 0.4785 0.6437; 0.7366 0.0263 0.6434; 0.3755 0.7079 0.6252; 0.8790 0.7939 0.6242; 0.8772 0.2907 0.5904; 0.3741 0.2107 0.5893; 0.7392 0.5250 0.5727; 0.2400 0.9792 0.5721; 0.2612 0.4793 0.5718; 0.7619 0.0252 0.5713; 0.1259 0.7099 0.5537; 0.6233 0.7910 0.5528; 0.6245 0.2909 0.5189; 0.1272 0.2099 0.5178; 0.7623 0.5250 0.5007; 0.2618 0.9788 0.5001; 0.2403 0.4789 0.4998; 0.7397 0.0250 0.4992; 0.3749 0.7099 0.4820; 0.8775 0.7908 0.4810; 0.8787 0.2910 0.4471; 0.3762 0.2098 0.4461; 0.7402 0.5252 0.4285; 0.2408 0.9792 0.4280; 0.2620 0.4791 0.4277; 0.7629 0.0249 0.4271; 0.1280 0.7106 0.4106; 0.6248 0.7906 0.4094; 0.6230 0.2939 0.3756; 0.1266 0.2078 0.3746; 0.7654 0.5263 0.3564; 0.2652 0.9784 0.3562; 0.2427 0.4785 0.3554; 0.7419 0.0270 0.3547; 0.3669 0.7115 0.3391; 0.8695 0.7899 0.3382; 0.8851 0.2930 0.3067; 0.3816 0.2080 0.3055; 0.2377 0.4673 0.2850; 0.7299 0.5304 0.2847; 0.2257 0.9719 0.2844; 0.7399 0.0390 0.2842; 0.0751 0.7261 0.2671; 0.5906 0.7820 0.2669; 0.2425 0.5609 0.2145", "Hf": "0.4653 0.1189 0.6813; 0.4637 0.6051 0.6790; 0.0372 0.1163 0.6080; 0.0348 0.6173 0.6073; 0.4665 0.1150 0.5363; 0.4655 0.6150 0.5355; 0.0366 0.1149 0.4644; 0.0355 0.6150 0.4636; 0.4673 0.1172 0.3925; 0.4648 0.6162 0.3918; 0.0383 0.1050 0.3209; 0.0367 0.6188 0.3186", "Zr": "0.9672 0.3820 0.6811; 0.9667 0.8968 0.6791; 0.5360 0.3835 0.6082; 0.5346 0.8826 0.6074; 0.9676 0.3843 0.5364; 0.9663 0.8846 0.5354; 0.5357 0.3845 0.4645; 0.5345 0.8842 0.4634; 0.9675 0.3825 0.3925; 0.9660 0.8834 0.3917; 0.5352 0.3967 0.3208; 0.5349 0.8818 0.3188"}}, "notes_on_the_results": {"doubts": ["The bare film that its change counts from lies on another cut of the crystal, so that change includes rearranging the film from one cut to the other.", "The bare film that its change counts from is only metastable, 0.16 J/m² over one that has left the phase, in r²SCAN+rVV10.", "Some of its molecules are on no cation, and can turn at little cost, so its levels and the vacuum's step are those of just one of many nearly tied arrangements."]}, "run_times": ["a crystal's r²SCAN+rVV10 relaxation in VASP, with steps from PET-MAD, 2 runs (12 to 24 atoms): 255 to 538 s each on 16 vCPUs (AMD EPYC).", "a search of the faces with the learned potential PET-MAD, 14 runs (72 to 102 atoms): 213 to 1,507 s each on 16 vCPUs (AMD EPYC, Intel Xeon).", "a film's r²SCAN+rVV10 relaxation in VASP, with steps from PET-MAD, 6 runs (72 atoms): 866 to 1,461 s each on 16 vCPUs (AMD EPYC).", "a film's r²SCAN+rVV10 relaxation in VASP, with steps from PET-MAD, 4 runs (102 atoms): 941 to 1,488 s each on 32 vCPUs (AMD EPYC, Intel Xeon).", "relaxations with the learned potential PET-MAD, 8 runs (72 to 102 atoms): 51 to 122 s each on 8 vCPUs (AMD EPYC, Intel Xeon).", "a film's single points in VASP, in r²SCAN+rVV10, r²SCAN, PBEsol and the LDA, with Bader's charges by critic2 (102 atoms): 1,597 s on 32 vCPUs (Intel Xeon).", "a film's one-shot HSE06 single point in VASP, after one in r²SCAN+rVV10, 2 runs (72 to 102 atoms): 1,323 to 1,489 s each on 32 vCPUs (AMD EPYC, Intel Xeon).", "a crystal's single points in VASP, in r²SCAN+rVV10, r²SCAN, PBEsol and the LDA, with Bader's charges by critic2 (24 atoms): 455 s on 8 vCPUs (AMD EPYC).", "a crystal's one-shot HSE06 single point in VASP, after one in r²SCAN+rVV10, 2 runs (24 atoms): 251 to 337 s each on 16 vCPUs (AMD EPYC).", "a crystal's single points in VASP, in r²SCAN+rVV10, r²SCAN, PBEsol and the LDA, with Bader's charges by critic2, 2 runs (12 to 24 atoms): 322 to 362 s each on 16 vCPUs (AMD EPYC).", "a crystal's one-shot HSE06 single point in VASP, after one in r²SCAN+rVV10 (12 atoms): 210 s on 8 vCPUs (AMD EPYC).", "a film's single points in VASP, in r²SCAN+rVV10, r²SCAN, PBEsol and the LDA, with Bader's charges by critic2 (72 atoms): 1,816 s on 16 vCPUs (AMD EPYC).", "a molecule's r²SCAN+rVV10 relaxation in VASP, and its single points in the other functionals (3 atoms): 457 s on 16 vCPUs (AMD EPYC)."]}